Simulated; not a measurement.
{"formula": "Pt2Si", "space_group": "I4/mmm", "property": "dilute substitutional solute", "of": {"solute": "Cu"}, "method": {"name": "r²SCAN supercell, relaxed in a fixed cell and corrected for its strain", "program": "our DFT code", "known_error": "In pure non-magnetic metals, plain r²SCAN missed 22 measured heats of solution by 0.13 eV on average and up to 0.5, 32 changes of volume by 0.6 Å³ and up to 3.8, with transition metals' the worst, and 18 bindings with a vacancy by 0.07 eV and up to 0.2, and all three heats at saturation were 0.3 to 0.7 eV too high; no compound was checked."}, "notes": ["One atom of Cu took the place of one of Si or Pt in a supercell of 48 atoms that repeats every 9.9 Å, and the atoms were relaxed in the fixed cell. Each of two unlike sites was calculated.", "No site between the atoms was calculated. Each relaxation kept its starting symmetry, so a lower form with less would have been missed. Zero-point motion and the entropy of vibrations are left out.", "The values leave out spin–orbit coupling."], "values": {"replaces": "Si", "heat_of_solution_from_its_element_eV": -0.08, "chemical_potential_of_the_replaced_atom_for_that_heat_from_its_element_eV": -1.88, "heat_of_solution_at_saturation_eV": 0.08, "change_of_volume_Å3_per_solute_atom": 0.2}, "structure": {"cell": {"a": 3.945, "c": 5.952}, "sites": [["Pt", "4d", 0, 0.5, 0.25], ["Si", "2a", 0, 0, 0]], "relaxed_in": "r²SCAN", "starting_structure": "a measured one from the Crystallography Open Database"}, "ground_state": {"method": "r²SCAN", "program": "our DFT code", "energy_above_hull_meV_per_atom": 0, "magnetic_order": "none"}, "repeats": [{"of": "a solute", "report": ["Cu as a solute, by VASP in r²SCAN, with the atoms where our DFT code left them, and our DFT code's values in brackets: its heat of solution is −0.10 eV (−0.08), its heat at saturation is 0.06 eV (0.08) and it changes the volume by 0.2 Å³ (0.2).", "Only the sites that gave those values were repeated. The repeat keeps the first calculation's atoms and supercell, so it doesn't show whether a lower form was missed, or test the supercell's size. It takes the first calculation's corrections for finer k-points and for the cell's swelling, its bulk modulus, and its chemical potentials as counted from the elements."], "run_times": {"this_calculation": ["Our DFT code, r²SCAN single point (3 atoms, 432 k-points): 3 s on 4 vCPUs (Intel Xeon 6975P-C)."]}}], "notes_on_the_results": {"notes": ["Its heat of solution on Si is −0.08 eV, counted from fcc Cu (space group Fm-3m), so dissolving it gives off heat. That is for the growth of the host that favours the solute most, with a chemical potential, counted from the element at 0 K, of −1.88 eV for Si, in equilibrium with solid Pt₅Si₂ from our own calculations. It would be 0.32 eV on Pt, in the growth that favours each. So those differences aren't site preferences. In a growth in which the host is poorest in Si, the Cu prefers the site of Si to that of Pt by 1.11 eV. In a growth in which the host is poorest in Pt, the Cu prefers the site of Pt to that of Si by 1.02 eV. At saturation the heat on Si is 0.08 eV, with chemical potentials, counted from the elements at 0 K, of −0.16 eV for Cu and −1.88 eV for Si, in equilibrium with solid Pt₅Si₂ from our own calculations and solid Pt₆Cu₅Si (structure by analogy). That heat depends on how stable solid Pt₅Si₂ and solid Pt₆Cu₅Si really are, for which only a predicted structure was used. The higher that is, the less dissolves.", "Relaxing moves the nearest atoms: 8 Pt by 0.05 Å outwards on average. By the cell's stress and the host's bulk modulus, each atom of Cu would hardly change the crystal's volume, by 0.2 Å³. The Cu has next to no moment."]}, "run_times": {"this_property": ["Our DFT code, r²SCAN single point, 7 runs: from 9 s (3 atoms, 3,072 k-points) to 92 s (48 atoms, 192 k-points) on 16 vCPUs (AMD EPYC), summing to 4.6 min.", "Our DFT code, r²SCAN relaxation in a fixed cell, 4 runs (48 atoms, 3×3×3 k-mesh): from 20 s (6 steps) to 37 s (4 steps) on 16 vCPUs (AMD EPYC), summing to 1.9 min.", "Its runs, timed or not, include those on the perfect crystal, but not any shared ones behind its elements' energies and its competing phases."]}}